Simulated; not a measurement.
{"material": "amorphous SiO₂/largely crystalline HfO₂ with an oxide layer of 50% Ba and 50% Pa", "family": "dipole layers between amorphous silica and largely crystalline hafnia", "design": {"dopant": "Ba", "codopant": "Pa", "share": 50}, "added_cations_1e14_per_cm2": {"Ba": 3.63, "Pa": 3.63}, "method": "Learned potentials made this structure. NEP89 quenched the two films, and PET-MAD relaxed them, and then, with every mass set to 25 u, melted the middle of the stack at 5000 K, held it at 3200 K for 4.5 ps, cooled it to 1400 K in 9 ps and then to 100 K, and relaxed it. r²SCAN at 500 eV (PAW, Γ point, dipole correction) then relaxed it for up to 12 steps, towards 0.12 eV/Å. Atoms tagged 0 stayed where the potentials put them, and those tagged 2 moved as one body. The undoped stacks' and crystalline oxides' values were calculated beforehand in the DFT code, with the same PAW files. A threshold shift is the vacuum step of a blank, which is the same stack with a layer of HfO₂, less this stack's.", "check_against_measurements": "This method missed its check: for six elements, differences between mean shifts were 0.32 V off, where 0.25 was allowed and predicting no change gives 0.44. That supports a large change's direction, and not its size. The other quantities are unchecked. No measured shift was compared for Ba. No measured shift was compared for Pa.", "limits": "There is no silicon channel, gate metal or fixed charge, and the layer was put at the interface by hand. The potentials have no explicit long-range electrostatics. PET-MAD's energies favour large dipoles more than r²SCAN's do, so it probably exaggerates differences between layers. The slab's free faces can set its gap. The melt's height is fixed by an assumed volume for each oxide, which the added thickness mostly repeats.", "note": "This is one small glass. Its step scatters from glass to glass by 0.6 to 1.2 V, depending on the layer, so only the mean of many is a prediction. A state's shares are as the DFT code divides it among the atoms, and another division would give other shares.", "zero_of_the_shifts": "The blank only adds HfO₂ to HfO₂, which should shift nothing, yet its vacuum step lies 0.26 ± 0.05 V from that of the stack with no layer, for an unknown cause. So the zero of these shifts is unsure by about that much, and those from the blank were mostly more negative than the measured ones.", "threshold_shift_of_all_cells_V": {"mean": -0.665, "standard_error": 0.073, "cells": 128, "mean_from_the_stack_with_no_layer": -0.401}, "r2SCAN": {"vacuum_step_hafnia_less_silica_eV": -1.98, "slab_gap_eV": 2.634, "highest_filled_state_shares": {"Si": 0.04, "O": 0.96, "Hf": 0.0, "Ba": 0.0, "Pa": 0.0}, "lowest_empty_state_shares": {"Si": 0.0, "O": 0.08, "Hf": 0.0, "Ba": 0.0, "Pa": 0.91}, "threshold_shift_V": -0.112, "largest_force_left_eV_per_angstrom": 0.408, "dopants": {"Ba": {"effective_coordination_number": 6.02, "oxygen_bond_angstrom": 2.782, "share_of_its_oxygens_on_Si": 0.45, "share_of_its_oxygens_on_Hf": 0.45}, "Pa": {"effective_coordination_number": 4.88, "oxygen_bond_angstrom": 2.157, "share_of_its_oxygens_on_Si": 0.11, "share_of_its_oxygens_on_Hf": 0.79}}, "Si_O_Si_bridges": 47, "oxygens_on_one_Si": 4, "O_O_bonds": 0}, "structure_from_the_learned_potentials": {"cell_angstrom": [10.5, 10.5, 30.0], "elements": "Si O Si Si Si O O O O Si O O Si O O O O O Si O O Si O O Si Si O Si O Si O O O O Si O O Si O Si O O O Si Si O Si Si Si O Si O O O Si O O O O O O O O Si O O O O O Si O O O Hf Hf Hf Hf Hf Hf O Hf O Hf O O O O O Hf Hf O O O O Hf O O O Hf O O O O O Hf O O O O Hf Hf Hf Hf O O O O O O O O Hf O Hf O O O Hf O O O O Hf O O O O Hf O Hf O O Hf O O O Ba O O Ba O Pa O Pa O Ba O Pa O O O Ba O Pa O O", "tags": "1111011000111011111000110010011000100100011110010011110001100100001101111212212111112121222112222111121212112122121122111121122111221122222212221111111111111111111111", "positions_angstrom": [[8.363, 9.053, 12.479], [9.937, 9.608, 12.575], [4.64, 7.92, 9.855], [0.737, 7.513, 9.928], [8.864, 7.868, 6.52], [9.837, 2.167, 12.253], [1.126, 6.081, 10.616], [5.533, 2.681, 6.857], [7.373, 4.471, 6.218], [2.384, 2.802, 9.073], [2.232, 2.116, 12.862], [8.878, 3.754, 10.565], [4.474, 5.87, 11.834], [10.433, 10.126, 8.748], [3.863, 9.357, 9.774], [8.725, 1.179, 9.97], [7.838, 8.412, 11.116], [3.357, 1.648, 9.833], [7.933, 7.569, 9.624], [9.747, 3.645, 5.569], [7.304, 3.575, 8.662], [9.928, 2.061, 5.949], [5.414, 5.73, 13.101], [1.003, 0.774, 11.179], [4.35, 5.27, 8.977], [6.373, 3.944, 7.368], [1.314, 8.612, 10.999], [0.784, 9.171, 7.736], [3.167, 4.187, 8.858], [1.338, 5.56, 12.147], [0.832, 4.042, 12.386], [6.188, 0.344, 5.839], [8.029, 0.079, 7.684], [1.421, 7.861, 8.422], [0.979, 2.404, 11.72], [2.064, 2.247, 7.61], [4.922, 0.519, 8.191], [6.149, 0.817, 12.169], [10.311, 8.581, 6.599], [8.949, 4.845, 6.35], [3.718, 6.763, 9.057], [9.662, 7.567, 9.861], [4.483, 7.474, 11.44], [8.453, 4.585, 9.218], [4.374, 0.396, 9.664], [1.906, 10.106, 7.053], [2.13, 1.106, 6.476], [8.639, 2.244, 11.171], [5.07, 1.144, 6.691], [5.334, 5.141, 7.709], [3.088, 0.868, 13.467], [2.092, 2.46, 17.567], [5.63, 0.479, 10.695], [7.809, 5.909, 9.881], [7.746, 10.481, 6.078], [3.649, 1.097, 5.893], [9.071, 6.394, 5.845], [4.946, 5.017, 10.512], [7.17, 2.132, 11.94], [9.815, 1.931, 7.578], [0.899, 1.515, 5.478], [0.554, 6.401, 13.344], [9.45, 4.824, 7.907], [9.256, 0.728, 8.517], [8.181, 7.773, 8.005], [7.981, 8.925, 5.639], [2.953, 5.623, 12.398], [7.218, 10.245, 12.862], [8.751, 1.072, 5.361], [0.959, 9.872, 11.92], [6.183, 7.866, 9.424], [1.214, 2.992, 10.164], [1.564, 9.199, 19.887], [7.141, 9.231, 24.21], [3.51, 5.244, 20.414], [8.891, 6.647, 23.111], [5.389, 1.395, 23.108], [1.944, 7.476, 17.992], [5.389, 6.644, 23.112], [7.093, 3.484, 19.892], [7.033, 5.385, 20.383], [9.043, 8.281, 16.847], [8.76, 2.399, 19.222], [5.646, 8.669, 16.153], [1.888, 0.026, 24.579], [7.222, 0.962, 18.841], [0.144, 5.238, 22.631], [2.016, 6.604, 21.025], [0.14, 9.234, 24.21], [1.889, 6.645, 23.115], [0.137, 10.487, 22.626], [4.967, 5.436, 18.783], [1.732, 9.232, 17.057], [3.638, 10.482, 22.624], [0.14, 3.981, 24.212], [7.141, 2.508, 22.82], [1.888, 2.832, 24.636], [5.553, 1.163, 20.951], [7.353, 4.234, 16.369], [0.099, 1.036, 15.745], [8.616, 2.966, 17.341], [8.891, 8.082, 24.638], [10.263, 3.757, 19.598], [5.389, 0.024, 24.581], [7.143, 10.171, 20.46], [0.141, 7.764, 22.82], [6.951, 8.707, 18.895], [5.672, 3.05, 17.303], [8.888, 0.024, 24.585], [1.746, 0.663, 16.608], [8.891, 1.396, 23.11], [3.64, 9.231, 24.209], [0.121, 10.413, 20.515], [1.89, 8.085, 24.639], [1.846, 4.085, 20.948], [5.471, 9.079, 20.938], [7.142, 10.481, 22.625], [3.639, 7.757, 22.823], [5.336, 6.197, 21.049], [8.867, 6.232, 20.89], [0.146, 6.93, 18.965], [1.649, 2.674, 19.537], [0.14, 2.515, 22.817], [5.359, 2.034, 19.108], [9.048, 9.15, 20.236], [7.141, 7.758, 22.821], [8.887, 5.273, 24.582], [8.786, 7.722, 18.741], [8.829, 1.156, 20.981], [3.802, 3.254, 19.612], [5.39, 2.832, 24.634], [3.636, 5.23, 22.629], [0.367, 5.51, 20.462], [0.895, 6.648, 16.29], [7.138, 5.232, 22.627], [3.639, 2.508, 22.821], [5.388, 5.273, 24.584], [3.639, 3.98, 24.212], [8.892, 2.832, 24.638], [1.887, 1.397, 23.107], [2.976, 4.239, 15.438], [5.39, 8.083, 24.635], [7.14, 3.979, 24.21], [1.89, 5.274, 24.591], [4.741, 0.893, 13.067], [1.854, 1.176, 20.923], [3.964, 7.702, 14.32], [3.73, 7.973, 19.014], [7.434, 3.171, 14.82], [0.511, 3.589, 15.085], [0.059, 1.204, 18.97], [9.927, 7.303, 15.122], [8.35, 7.988, 13.728], [3.897, 4.498, 17.084], [2.255, 9.969, 13.019], [7.718, 5.049, 12.849], [8.82, 5.52, 15.442], [3.632, 9.679, 20.387], [3.023, 0.846, 15.082], [2.278, 5.363, 18.693], [3.518, 6.822, 16.75], [7.994, 0.753, 15.83], [5.822, 5.606, 16.264], [5.525, 7.446, 17.657], [7.59, 6.107, 18.533], [4.099, 0.512, 18.748]]}, "structure_after_r2SCAN": {"cell_angstrom": [10.5, 10.5, 30.0], "elements": "Si O Si Si Si O O O O Si O O Si O O O O O Si O O Si O O Si Si O Si O Si O O O O Si O O Si O Si O O O Si Si O Si Si Si O Si O O O Si O O O O O O O O Si O O O O O Si O O O Hf Hf Hf Hf Hf Hf O Hf O Hf O O O O O Hf Hf O O O O Hf O O O Hf O O O O O Hf O O O O Hf Hf Hf Hf O O O O O O O O Hf O Hf O O O Hf O O O O Hf O O O O Hf O Hf O O Hf O O O Ba O O Ba O Pa O Pa O Ba O Pa O O O Ba O Pa O O", "tags": "1111011000111011111000110010011000100100011110010011110001100100001101111212212111112121222112222111121212112122121122111121122111221122222212221111111111111111111111", "positions_angstrom": [[8.462, 9.112, 12.395], [10.059, 9.618, 12.623], [4.652, 7.907, 9.855], [0.784, 7.49, 9.908], [8.864, 7.868, 6.52], [9.889, 2.197, 12.235], [1.327, 6.082, 10.522], [5.533, 2.681, 6.857], [7.373, 4.471, 6.218], [2.384, 2.802, 9.073], [2.313, 2.17, 12.789], [8.942, 3.767, 10.52], [4.647, 5.806, 11.806], [10.433, 10.126, 8.748], [3.904, 9.365, 9.834], [8.749, 1.182, 9.979], [7.943, 8.53, 11.007], [3.36, 1.647, 9.839], [7.946, 7.558, 9.6], [9.747, 3.645, 5.569], [7.304, 3.575, 8.662], [9.928, 2.061, 5.949], [5.752, 5.73, 12.937], [1.025, 0.81, 11.133], [4.35, 5.27, 8.977], [6.373, 3.944, 7.368], [1.324, 8.63, 10.964], [0.784, 9.171, 7.736], [3.167, 4.187, 8.858], [1.562, 5.543, 12.023], [0.88, 4.1, 12.333], [6.188, 0.344, 5.839], [8.029, 0.079, 7.684], [1.421, 7.861, 8.422], [1.016, 2.436, 11.699], [2.064, 2.247, 7.61], [4.922, 0.519, 8.191], [6.226, 0.87, 12.074], [10.311, 8.581, 6.599], [8.949, 4.845, 6.35], [3.718, 6.763, 9.057], [9.704, 7.421, 9.88], [4.529, 7.425, 11.436], [8.451, 4.586, 9.196], [4.396, 0.408, 9.664], [1.906, 10.106, 7.053], [2.13, 1.106, 6.476], [8.695, 2.275, 11.156], [5.07, 1.144, 6.691], [5.334, 5.141, 7.709], [3.186, 0.926, 13.392], [2.902, 3.054, 17.236], [5.718, 0.525, 10.609], [7.797, 5.903, 9.873], [7.746, 10.481, 6.078], [3.649, 1.097, 5.893], [9.071, 6.394, 5.845], [5.041, 4.998, 10.441], [7.235, 2.174, 11.928], [9.815, 1.931, 7.578], [0.899, 1.515, 5.478], [0.816, 6.521, 13.131], [9.45, 4.824, 7.907], [9.256, 0.728, 8.517], [8.181, 7.773, 8.005], [7.981, 8.925, 5.639], [3.149, 5.424, 12.322], [7.284, 10.262, 12.766], [8.751, 1.072, 5.361], [1.064, 9.918, 11.865], [6.201, 7.859, 9.45], [1.206, 3.015, 10.141], [2.554, 9.693, 20.182], [8.105, 9.82, 23.874], [4.43, 5.838, 20.096], [9.855, 7.236, 22.775], [6.352, 1.984, 22.772], [2.734, 7.951, 17.561], [6.353, 7.234, 22.776], [8.047, 4.052, 19.574], [8.015, 5.93, 20.115], [9.747, 8.807, 16.465], [9.696, 2.955, 18.886], [6.515, 9.225, 15.989], [2.852, 0.615, 24.243], [8.126, 1.541, 18.504], [1.108, 5.828, 22.295], [2.959, 7.156, 20.687], [1.104, 9.823, 23.874], [2.853, 7.234, 22.779], [1.1, 11.077, 22.29], [5.715, 6.045, 18.417], [2.225, 9.834, 17.373], [4.601, 11.072, 22.288], [1.104, 4.571, 23.876], [8.104, 3.097, 22.484], [2.851, 3.421, 24.3], [6.513, 1.743, 20.637], [8.077, 4.746, 16.166], [0.532, 1.491, 15.717], [9.491, 3.577, 17.055], [9.855, 8.672, 24.302], [11.176, 4.3, 19.312], [6.353, 0.613, 24.245], [8.066, 10.726, 20.114], [1.104, 8.353, 22.484], [7.861, 9.296, 18.565], [6.468, 3.606, 17.025], [9.851, 0.614, 24.249], [2.153, 1.17, 16.632], [9.855, 1.985, 22.774], [4.604, 9.82, 23.873], [1.064, 10.964, 20.212], [2.853, 8.674, 24.303], [2.789, 4.66, 20.659], [6.391, 9.644, 20.592], [8.105, 11.07, 22.289], [4.603, 8.347, 22.487], [6.305, 6.755, 20.689], [9.817, 6.814, 20.57], [1.001, 7.458, 18.615], [2.585, 3.288, 19.232], [1.103, 3.105, 22.481], [6.259, 2.623, 18.826], [9.988, 9.744, 19.846], [8.104, 8.347, 22.485], [9.85, 5.863, 24.246], [9.659, 8.3, 18.387], [9.806, 1.721, 20.642], [4.701, 3.855, 19.26], [6.354, 3.421, 24.298], [4.6, 5.82, 22.293], [1.308, 6.074, 20.127], [1.643, 7.437, 15.826], [8.101, 5.821, 22.29], [4.602, 3.098, 22.485], [6.351, 5.862, 24.248], [4.602, 4.569, 23.876], [9.855, 3.422, 24.302], [2.851, 1.986, 22.771], [3.587, 4.79, 15.164], [6.354, 8.672, 24.299], [8.104, 4.569, 23.874], [2.853, 5.864, 24.255], [4.822, 0.903, 12.949], [2.793, 1.774, 20.573], [5.252, 8.033, 13.994], [4.52, 8.592, 18.644], [8.121, 3.671, 14.633], [1.055, 4.032, 15.042], [1.028, 1.743, 18.608], [10.466, 7.77, 14.738], [8.414, 7.997, 13.583], [4.602, 5.02, 16.73], [2.316, 10.043, 12.974], [8.221, 5.327, 12.655], [9.553, 6.013, 15.338], [4.538, 10.271, 20.101], [3.268, 0.984, 14.99], [3.06, 5.877, 18.372], [4.322, 7.313, 16.409], [8.464, 1.16, 15.683], [6.587, 6.178, 15.959], [6.343, 7.955, 17.445], [8.401, 6.713, 18.258], [5.004, 1.119, 18.476]]}, "run_times": ["melt and quench of 2 cells with the learned potential PET-MAD, 64 runs (166 atoms): 2,533 to 7,048 s each on 4 vCPUs (AMD EPYC, Intel Xeon).", "r²SCAN relaxation, 128 runs (166 atoms): 292 to 1,799 s each on 16 vCPUs (AMD EPYC, Intel Xeon).", "HSE06 single point, 4 runs (166 atoms): 450 to 884 s each on 16 vCPUs (AMD EPYC, Intel Xeon)."]}